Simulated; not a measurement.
{"formula": "NaDySe2", "space_group": "R-3m", "property": "doping limits", "method": {"name": "r²SCAN+rVV10 supercells of the charged native defects, at one k-point, corrected for their size, and set against HSE06's band edges", "program": "VASP 6.6.1, with our DFT code for the band edges and the permittivity, and pydefect 0.10.1 for the correction", "known_error": "Where two crystals' limits differed by 0.75 eV or more, the one with the lower value had reached the higher measured carrier density in 26 of 26 p-type pairs, mostly against three oxides, and 36 of 47 n-type ones, and in wide gaps the limits can be too hopeful by 0.7 eV or more."}, "notes": ["The limits are from vacancies of Na, Dy and Se; interstitial Na, Dy and Se; the antisites Se on Na, Se on Dy, Na on Se, Dy on Se, Dy on Na and Na on Dy. Net charges are in brackets, with any spin. With its electrons paired, each is taken at its usual charges, or, if it has none, at growing charges of both signs, up to one that is too great for it, and beyond 4 only as far as its ions' full charges lead. Unpaired electrons are tried where one of those states has a level for them. A listed state needn't be the defect's stable one anywhere in the gap, and at a high charge may include carriers that the host traps beside it. The supercell has 48 atoms, and its images lie 11.0 Å apart. There, at one mean-value k-point, away from Γ, VASP relaxed 65 defect structures with PBEsol, and then, with r²SCAN+rVV10, each defect's best at each charge that it held. A relaxation stops, often at its first step in the second functional, once it is predicted to gain under 4 meV more in the first or 8 meV in the second, and that gain is counted. One that runs out of steps may have up to 50 meV left. The size correction (after Kumagai and Oba) uses a static permittivity of 8.8 to 15.2 by axis.", "A limit is the Fermi level at which the first of these native defects costs nothing, and says nothing of whether a dopant dissolves or is shallow.", "The remaining notes are on the crystal's structure and ground state.", "Dy is calculated as trivalent, with its 4f electrons held in the core, so their moment and levels are left out. Its PAW file is pslibrary's, regenerated with an added f projector that was set by agreement with VASP.", "The gap in r²SCAN+rVV10 is usually too narrow, but the 4f levels that are left out, above all Pr's and Tb's, can really lie inside a wide gap, and make the real one narrower still."], "values": {"host_band_gap_eV": 2.62, "p_type_limit_above_valence_band_eV": 0.21, "n_type_limit_below_conduction_band_eV": -0.49, "growth_for_these_limits": "the best for each doping"}, "structure": {"cell": {"a": 4.103, "c": 20.584}, "sites": [["Na", "3a", 0, 0, 0], ["Dy", "3b", 0, 0, 0.5], ["Se", "6c", 0, 0, 0.2442]], "relaxed_in": "r²SCAN+rVV10", "starting_structure": "a calculated one from the Materials Project"}, "ground_state": {"method": "r²SCAN+rVV10", "program": "our DFT code", "energy_above_hull_meV_per_atom": 0, "magnetic_order_without_4f_moments": "none"}, "notes_on_the_results": {"notes": ["Aligned by the mean electrostatic potential, HSE06's valence-band top lies 0.27 eV below r²SCAN+rVV10's, and its conduction-band bottom 0.16 eV above r²SCAN+rVV10's, whose gap is 2.19 eV with the supercell's settings. The 4f electrons of Dy are held in the core, so any band edge, level or trapping that they would bring is left out. The chemical potentials are bounded by the crystal's competing phases, calculated in our DFT code with r²SCAN+rVV10 at 0 K. Any lower form of its own formula is ignored.", "p-type limit: 0.21 eV, counted from the valence-band top into the gap. With the Fermi level there, Dy on Na (2+) costs nothing. This is in the growth that favours p-type doping most, with chemical potentials, counted from the elements at 0 K, of −1.88 eV for Na, −5.91 eV for Dy and −0.10 eV for Se, in equilibrium with solid Na₂Se₃ (structure by analogy) and solid Na₂Se₂ from the Materials Project.", "In that growth, with the Fermi level at the valence-band top, the formation energies, in the order in which the donors would pin it, are −0.42 eV for Dy on Na (2+), 0.41 eV for Se on Dy (+), 1.42 eV for Se on Na (3+), 1.23 eV for the Se vacancy (2+), 0.69 eV for interstitial Na (+), 2.39 eV for Na on Se (3+), 1.64 eV for Se on Na (2+, spin 1/2), 3.15 eV for interstitial Dy (3+), 6.47 eV for Dy on Se (5+), 6.39 eV for Dy on Se (4+, spin 1/2), 3.22 eV for Na on Se (2+, spin 1/2), 1.75 eV for Se on Na (+), 4.83 eV for interstitial Dy (2+, spin 1/2), 7.32 eV for Dy on Se (3+), 9.09 eV for Dy on Se (2+, spin 1/2), 4.90 eV for Na on Se (+) and 11.03 eV for Dy on Se (+, spin 1). Where a defect costs more at a greater charge, by these energies it never takes that charge with the Fermi level in the gap. Dy on Na (2+) has 6 Se at 2.91 Å, where Na had 6 Se at 3.00 Å.", "n-type limit: −0.49 eV, counted from the conduction-band bottom into the gap, and so inside the band. Only with the Fermi level there would Na on Dy (2−) cost nothing. This is in the growth that favours n-type doping most, with chemical potentials, counted from the elements at 0 K, of 0.00 eV for Na, −0.29 eV for Dy and −3.85 eV for Se, in equilibrium with elemental Na and solid NaDy₃Se₄ from Alexandria. The limit depends on how stable solid NaDy₃Se₄ really is, for which only a predicted structure was used.", "In that growth, with the Fermi level at the conduction-band bottom, the formation energies, in the order in which the acceptors would pin it, are 0.97 eV for Na on Dy (2−), 3.30 eV for the Dy vacancy (3−), 1.30 eV for the Na vacancy (−), 9.53 eV for Se on Dy (5−), 8.67 eV for Se on Dy (4−, spin 1/2), 7.36 eV for Se on Na (3−), 5.26 eV for the Dy vacancy (2−, spin 1/2), 7.98 eV for Se on Dy (3−), 5.59 eV for interstitial Se (2−), 6.36 eV for Se on Na (2−, spin 1/2), 8.95 eV for Se on Dy (2−, spin 1/2), 4.99 eV for Dy on Se (−), 6.05 eV for interstitial Se (−, spin 1/2), 6.42 eV for Se on Na (−) and 9.94 eV for Se on Dy (−). Where a defect costs more at a greater charge, by these energies it never takes that charge with the Fermi level in the gap. Na on Dy (2−) has 6 Se at 2.98 Å, where Dy had 6 Se at 2.86 Å.", "HSE06 often falls short in a gap this wide. DD-RSH-CAM, a hybrid whose exact exchange follows the crystal's screening in r²SCAN, puts the band edges 3.1 eV apart, by our DFT code and without spin–orbit coupling. With its edges in place of HSE06's, the same defects would give a p-type limit of 0.49 eV and an n-type limit of −0.28 eV. In our tests on four oxides and nitrides, published n-type limits lay within about 0.2 eV of DD-RSH-CAM's, and three p-type ones between the two hybrids'.", "Se on Dy (3+) and Se on Dy (2+) are left out, since each doesn't hold that charge here, and takes electrons from the valence band or from distant atoms. The Se vacancy (2−), the Se vacancy (−), Na on Se (−), Dy on Se (3−) and Dy on Se (2−) are left out, since each doesn't hold that charge here, and gives electrons to the conduction band or to distant atoms. Whether a defect holds a charge was tested only in PBEsol or r²SCAN, so a state that is left out might be held with the Fermi level between r²SCAN's band edge and HSE06's. Both limits lie beyond r²SCAN's own band edges, so such a state could pin the Fermi level sooner. A hole or an electron in a wide orbital that is made of a band's own states is taken to move with that band's edge from r²SCAN to HSE06. The formation energies above include that change, which is 0.27 eV for the Dy vacancy (2−, spin 1/2) and 0.64 eV for Dy on Se (−)."]}, "run_times": {"this_property": ["Our DFT code, r²SCAN single point, 2 runs (4 atoms): 6 s (108 k-points) and 8 s (400 k-points) on 4 vCPUs (AMD EPYC).", "Our DFT code, r²SCAN single point with band energies, 3 runs (4 atoms): from 6 s (108 k-points, bands at 8 k-points) to 7 s (196 k-points, bands at 4 k-points) on 4 vCPUs (AMD EPYC), summing to 20 s.", "Our DFT code, HSE06 single point (4 atoms, 108 k-points): 13 s on 16 vCPUs (AMD EPYC).", "Our DFT code, r²SCAN DFPT Γ-point phonons, permittivity and Born charges with their ground state (4 atoms, 108 k-points, 864-point k-mesh for the field's response in a reduced basis, 1,176-point k-mesh for the sum of the electric susceptibility): 4.5 min on 4 vCPUs (AMD EPYC).", "pydefect, finite-size charge corrections, 98 runs: 2 to 4 s each on 4 vCPUs, summing to 4.5 min.", "Our DFT code, r²SCAN DFPT permittivity and Born charges with their ground state (4 atoms, 108 k-points, 864-point k-mesh for the field's response in a reduced basis, 1,176-point k-mesh for the sum of the electric susceptibility): 3.4 min on 4 vCPUs (AMD EPYC).", "Our DFT code, RPA@r²SCAN dielectric matrix at one q-point with its ground state (4 atoms, 4 k-points, 898 empty bands, 150 eV screening cutoff): 15 s on 16 vCPUs (Intel Xeon).", "Our DFT code, DD-RSH-CAM single point (4 atoms, 108 k-points): 21 s on 16 vCPUs (Intel Xeon).", "Its runs, timed or not, include those on the perfect crystal, and any on an element, but not those behind its hull of competing phases."]}}